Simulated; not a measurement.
{"formula": "Na5ICl4", "space_group": "I4/m", "property": "effective masses", "method": {"name": "r²SCAN+rVV10 without spin–orbit coupling or phonons, as the bare bands' conductivity masses, averaged over each edge's carriers at 300 K", "program": "The DFT code and BoltzTraP2 26.3.1", "known_error": "We have no test on bands as narrow as its holes', whose masses depend strongly on the functional, and whose real carriers often hop as small polarons, while in our tests the electrons' masses of 12 semiconductors were 8% off HSE06's."}, "notes": ["A carrier's mass is the harmonic mean over directions.", "The distance to the next band is the least at one k-point, among the states within 0.1 eV of the edge.", "Spin–orbit coupling on its heavy atoms can change the masses markedly.", "Coordinates of k are in the reciprocal axes of the conventional cell.", "The remaining notes are on the crystal's structure and ground state.", "The gap of a halide in r²SCAN+rVV10 is typically 25 to 35% too narrow, by our tests.", "With spin–orbit coupling a gap in r²SCAN+rVV10 is usually too narrow, so it needn't be nearer the real one than the gap without."], "caution": "Some of these results are doubtful; see the notes after them.", "structure": {"cell": {"a": 9.086, "c": 5.806}, "sites": [["Na", "2a", 0, 0, 0], ["Na", "8h", 0.1813, 0.3895, 0], ["I", "2b", 0, 0, 0.5], ["Cl", "8h", 0.1041, 0.6965, 0]], "relaxed_in": "r²SCAN+rVV10", "starting_structure": "a calculated one from the Alexandria database"}, "values": {"electron_mass_mₑ": 0.38, "electron_masses_by_direction_mₑ": {"in the ab plane": 0.38, "along c": 0.37}, "electron_density_of_states_mass_mₑ": 0.37, "effective_density_of_conduction_states_at_300_K_per_cm3": 5.7e+18, "conduction_bottom_at": "Γ", "distance_to_the_next_conduction_band_eV": 2.62, "hole_mass_mₑ": 5.9, "hole_masses_by_direction_mₑ": {"in the ab plane": 5.0, "along c": 8.8}, "hole_density_of_states_mass_mₑ": 11, "effective_density_of_valence_states_at_300_K_per_cm3": 8.8e+20, "valence_top_at": "zone-boundary point k = (0.5, 0.5, 0)", "distance_to_the_next_valence_band_eV": 0.0}, "ground_state": {"method": "r²SCAN+rVV10", "program": "dft", "energy_above_hull_meV_per_atom": 34, "magnetic_order": "none"}, "notes_on_the_results": {"notes": ["With spin–orbit coupling the valence top is at Γ, so the holes' masses may differ from these."]}, "run_times": {"this_property": ["r²SCAN+rVV10 single point with band energies, 2 runs (10 atoms, 45 k-points): 10 s (bands at 23 k-points) and 12 s (bands at 42 k-points) on 4 vCPUs (Intel Xeon).", "r²SCAN+rVV10 single point with band energies, 4 runs (10 atoms, 45 k-points): from 5 s (bands at 320 k-points) to 12 s (bands at 254 k-points) on 16 vCPUs, summing to 34 s.", "BoltzTraP2, band interpolation and Boltzmann transport (10 atoms, 4 bands, 472 irreducible k-points): 17 s on 4 vCPUs (AMD EPYC).", "Together these used 12 vCPU-minutes."]}}